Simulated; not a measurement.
{"series": "Se atoms through sheets with two chalcogen vacancies, one in each face and as close as they can be", "what_changes": "the sheet", "about": "These values are gathered from the members' own records, and the series may have further members that aren't given here. A pair of members is compared in the methods that have both. The methods disagree on it if two put it in opposite orders, each by more than any stated margin, and it's otherwise too close to tell if one is within that margin. Signs are counted likewise. A percentage is null where the mean size is within the margin. Agreement between methods doesn't show that they're right.", "quantities": [{"quantity": "the barrier for one neutral atom to pass through, from where it lands on the upper face (0 where it falls into the opening; a low one can hide a deep trap, as it leaves out the energy to get away), in eV", "methods_and_checks": ["Plane-wave PAW DFT in VASP 6.6.1, on a neutral, free-standing sheet. r²SCAN+rVV10 (in TaS₂ and NbS₂, rev-vdW-DF2) relaxed the minima and paths, which the learned potential PET-MAD-S 1.6 proposed, and the other functionals are single points at its structures. Energies are static, with no zero-point terms. This kind missed its only measured barrier: r²SCAN+rVV10 gives 4.2 eV for H through flat graphene, four times the 1.0 eV that one lab infers for it (Sun et al., arXiv:1912.09220), perhaps of another process. H's binding to graphene is within 3% of a value inferred from its lifetime on graphite, and Si's bond in graphene's vacancy within 4% of its imaged length. Six of seven observed sites or moments are right. The exception is H on h-BN, which is seen on B in a thin film, and here rests unbonded. Nothing is checked for the chalcogenides, or for a barrier at a defect. The search can miss a lower path or minimum. Two random cases that were searched again, harder and from another seed, gave the same within 1 meV, which is too few to say how often. The cell's size is still untested for atoms. The other functionals are at the main one's lattice constant, so part of their spread is strain. In graphene and h-BN, RPBE gains about 0.8 eV for each Å by which the sheet's bonds lengthen in all, which can be most of a low barrier, and rev-vdW-DF2 a third of that. "], "members": [{"member": "monolayer 1H-MoS₂", "note": "In r²SCAN+rVV10 the top lies 1.5 eV under the free atom, so the barrier and any rate are only those of moving between two bound sites, and not of getting free. In r²SCAN+rVV10 the cell's moment is 0 μB at the upper landing and 2 at the top, so the barrier assumes that the spin changes freely on the way.", "r²SCAN+rVV10": 3.6, "HSE06+D3(BJ)": 3.27, "rev-vdW-DF2": 3.76, "RPBE+D3(0)": 3.71}, {"member": "monolayer 1H-WSe₂", "note": "In r²SCAN+rVV10 the top lies 2.4 eV under the free atom, so the barrier and any rate are only those of moving between two bound sites, and not of getting free. In r²SCAN+rVV10 the cell's moment is 0 μB at the upper landing and 2 at the top, so the barrier assumes that the spin changes freely on the way. In r²SCAN+rVV10 the opening holds the atom 3.8 eV more tightly than the perfect sheet's face does, so getting away costs more than passing. The guest is one of the sheet's own elements, so it can fill an empty site, or change places with one of the sheet's atoms. Only its own passage was searched, and such an exchange may be far easier, so no rate is given.", "r²SCAN+rVV10": 2.66, "HSE06+D3(BJ)": 2.54, "rev-vdW-DF2": 2.91, "RPBE+D3(0)": 2.84}, {"member": "monolayer 1H-WS₂", "note": "In r²SCAN+rVV10 the cell's moment is 0 μB at the upper landing and 2 at the top, so the barrier assumes that the spin changes freely on the way.", "r²SCAN+rVV10": 4.31, "HSE06+D3(BJ)": 4.14, "rev-vdW-DF2": 4.52, "RPBE+D3(0)": 4.47}], "agreement": {"margin": 0.1, "all methods": {"on_each_member's_sign": {"agree": 3, "disagree": 0}, "on_each_pair's_order": {"agree": 3, "disagree": 0}}, "HSE06+D3(BJ) against r²SCAN+rVV10": {"on_each_member's_sign": {"agree": 3, "disagree": 0}, "on_each_pair's_order": {"agree": 3, "disagree": 0}, "mean_difference": -0.207, "mean_absolute_difference_as_percent_of_the_mean_size": 5.9, "mean_absolute_difference_in_changes_between_members_as_percent_of_their_mean_size": 12.7}, "rev-vdW-DF2 against r²SCAN+rVV10": {"on_each_member's_sign": {"agree": 3, "disagree": 0}, "on_each_pair's_order": {"agree": 3, "disagree": 0}, "mean_difference": 0.207, "mean_absolute_difference_as_percent_of_the_mean_size": 5.9, "mean_absolute_difference_in_changes_between_members_as_percent_of_their_mean_size": 5.5}, "RPBE+D3(0) against r²SCAN+rVV10": {"on_each_member's_sign": {"agree": 3, "disagree": 0}, "on_each_pair's_order": {"agree": 3, "disagree": 0}, "mean_difference": 0.15, "mean_absolute_difference_as_percent_of_the_mean_size": 4.3, "mean_absolute_difference_in_changes_between_members_as_percent_of_their_mean_size": 4.2}}}, {"quantity": "the atom's binding energy in the deepest minimum that was found at the opening with the sheet's atoms in their places, from the free atom (positive where it binds), in eV", "methods_and_checks": ["Plane-wave PAW DFT in VASP 6.6.1, on a neutral, free-standing sheet. r²SCAN+rVV10 (in TaS₂ and NbS₂, rev-vdW-DF2) relaxed the minima and paths, which the learned potential PET-MAD-S 1.6 proposed, and the other functionals are single points at its structures. Energies are static, with no zero-point terms. This kind missed its only measured barrier: r²SCAN+rVV10 gives 4.2 eV for H through flat graphene, four times the 1.0 eV that one lab infers for it (Sun et al., arXiv:1912.09220), perhaps of another process. H's binding to graphene is within 3% of a value inferred from its lifetime on graphite, and Si's bond in graphene's vacancy within 4% of its imaged length. Six of seven observed sites or moments are right. The exception is H on h-BN, which is seen on B in a thin film, and here rests unbonded. Nothing is checked for the chalcogenides, or for a barrier at a defect. The search can miss a lower path or minimum. Two random cases that were searched again, harder and from another seed, gave the same within 1 meV, which is too few to say how often. The cell's size is still untested for atoms. The other functionals are at the main one's lattice constant, so part of their spread is strain. In graphene and h-BN, RPBE gains about 0.8 eV for each Å by which the sheet's bonds lengthen in all, which can be most of a low barrier, and rev-vdW-DF2 a third of that. "], "members": [{"member": "monolayer 1H-MoS₂", "r²SCAN+rVV10": 5.13, "HSE06+D3(BJ)": 5.7, "rev-vdW-DF2": 5.19, "RPBE+D3(0)": 4.76}, {"member": "monolayer 1H-WSe₂", "r²SCAN+rVV10": 5.06, "HSE06+D3(BJ)": 5.62, "rev-vdW-DF2": 5.09, "RPBE+D3(0)": 4.67}, {"member": "monolayer 1H-WS₂", "r²SCAN+rVV10": 5.05, "HSE06+D3(BJ)": 5.59, "rev-vdW-DF2": 5.09, "RPBE+D3(0)": 4.71}], "agreement": {"margin": 0.1, "all methods": {"on_each_member's_sign": {"agree": 3, "disagree": 0}, "on_each_pair's_order": {"agree": 0, "disagree": 0, "too_close_to_tell": 3}}, "HSE06+D3(BJ) against r²SCAN+rVV10": {"on_each_member's_sign": {"agree": 3, "disagree": 0}, "on_each_pair's_order": {"agree": 0, "disagree": 0, "too_close_to_tell": 3}, "mean_difference": 0.557, "mean_absolute_difference_as_percent_of_the_mean_size": 11.0, "mean_absolute_difference_in_changes_between_members_as_percent_of_their_mean_size": null}, "rev-vdW-DF2 against r²SCAN+rVV10": {"on_each_member's_sign": {"agree": 3, "disagree": 0}, "on_each_pair's_order": {"agree": 0, "disagree": 0, "too_close_to_tell": 3}, "mean_difference": 0.0433, "mean_absolute_difference_as_percent_of_the_mean_size": 0.9, "mean_absolute_difference_in_changes_between_members_as_percent_of_their_mean_size": null}, "RPBE+D3(0) against r²SCAN+rVV10": {"on_each_member's_sign": {"agree": 3, "disagree": 0}, "on_each_pair's_order": {"agree": 0, "disagree": 0, "too_close_to_tell": 3}, "mean_difference": -0.367, "mean_absolute_difference_as_percent_of_the_mean_size": 7.2, "mean_absolute_difference_in_changes_between_members_as_percent_of_their_mean_size": null}}}]}